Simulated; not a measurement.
{"formula": "BeO", "space_group": "P6_3mc", "property": "relaxed structure and ground state", "method": {"name": "RPBE", "program": "dft", "in_general": "The crystal is relaxed with density functional theory in a plane-wave PAW code, using RPBE, a GGA functional, with spin. DFT starts from a learned potential's guess (PET-MAD or PET-OMat) where that lies near the starting structure, and from the starting structure too where the guess goes far. A few collinear magnetic orders are tried wherever a moment survives, and the relaxation keeps the starting symmetry unless such an order lowers it. All this is at 0 K, for perfectly ordered crystals, without zero-point energy, spin–orbit coupling, a Hubbard U or long-range dispersion forces."}, "structure": {"cell": {"a": 2.734, "c": 4.439}, "sites": [["Be", "2b", "1/3", "2/3", 0], ["O", "2b", "1/3", "2/3", 0.378]], "relaxed_in": "RPBE", "starting_structure": "a measured one from the Crystallography Open Database", "before_relaxation": {"space_group": "P6_3mc", "cell": {"a": 2.698, "c": 4.38}, "sites": [["Be", "2b", "1/3", "2/3", 0], ["O", "2b", "1/3", "2/3", 0.378]]}}, "values": {"volume_Å3_per_atom": 7.18, "density_g_per_cm3": 2.89, "formation_energy_eV_per_atom": -2.57, "band_gap_eV": 7.3, "least_direct_gap_eV": 7.3, "magnetic_order": "none"}, "measured": ["Measured at an unlisted temperature: a = 2.698 Å and c = 4.380 Å (Wyckoff, Crystal Structures, volume 1, 1963; COD 9008861). The relaxed volume is 4.1% larger. In the measured cell, the relaxed fractional coordinates put every atom within 0.01 Å of its measured place."], "notes_on_the_results": {"notes": ["Relaxed BeO: space group P6_3mc, 4 atoms in the primitive cell, 7.18 Å³ per atom, 2.89 g/cm³", "Neighbours: Be has 4 O (3 at 1.67 and 1 at 1.68 Å) [BeO₄ tetrahedron]. O has 4 Be (3 at 1.67 and 1 at 1.68 Å). The shortest Be–Be distance is 2.72 Å.", "Formation energy: −2.570 eV per atom, from hcp Be (space group P6_3/mmc) and O₂ molecules.", "Magnetism: no moments survive from a start with parallel spins.", "Band gap (RPBE): 7.30 eV, direct, at Γ."]}, "run_times": {"this_calculation": ["RPBE single point, 2 runs (4 atoms): 1 s (1,764 k-points) and 2 s (486 k-points, spin-polarised) on 4 vCPUs (Intel Xeon).", "RPBE relaxation (4 atoms, 486 k-points, 6 steps): 5 s on 4 vCPUs (Intel Xeon).", "RPBE single point with band energies, 2 runs (4 atoms, 405 k-points): 1 s (bands at 174 k-points) and 1 s (bands at 3 k-points) on 4 vCPUs (Intel Xeon).", "Together these used 40 vCPU-seconds."]}}